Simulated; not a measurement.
{"step": "H2* → 2 H*", "covered_by": "N(CH3)2*, 5 in the cell, or 4.3 a nm²", "face": "Al₃Sc(111)", "about": "Part of a network of reactions for the thermal atomic layer deposition of Al3Sc on itself. The slab was cut from the crystal at rev-vdW-DF2's lattice (a = 4.094 Å), and is 7.3 Å thick, with its lowest 50% of atoms held and Al and Sc outermost. In rev-vdW-DF2 it had the lowest surface energy of 9 endings of 5 low-index faces that aren't polar, each in its smallest cell, at chemical potentials midway between those of the film's equilibria with its two neighbouring solids. In rev-vdW-DF2's tests of this slab with Cl, CO and an adatom, a finer k-mesh than the energies' moved an energy of adsorption by up to 0.03 eV (2.3%), a wider cell (where the site was the same) by 0.04 eV (2.8%), and more held layers by 0.11 eV (7.6%), where the percentages are of those energies' mean size.", "method": "Plane-wave PAW DFT in our DFT code. rev-vdW-DF2 made the structures and vibrations, from starts that learned potentials proposed, and r²SCAN+rVV10, optB88-vdW and RPBE are single points on those structures. optB88-vdW is close kin to rev-vdW-DF2, so their agreement shows little. RPBE has no dispersion, so it binds large fragments too weakly, to the slab and to each other. A star marks what is adsorbed. Energies are electronic, with no zero-point energy unless they say so. PET-MAD ran with D3 dispersion. The slab is Al48Sc16, with its lowest 32 atoms held, in a cell of 1.16 nm² by 25 Å, with a dipole correction. Its k-mesh is 2×2 shifted for structures and 3×3 shifted for energies, which are extrapolated from a Gaussian smearing of 0.2 eV. Each energy had a search for lower electronic states. rev-vdW-DF2's also tested for a magnet, and the other methods have spin only where it found one. In a bond or a structure the slab's atoms are marked (s) and the layer's (l), and z is from the slab's highest atom under the layer alone. Atoms count as bonded within 1.22 times the sum of their covalent radii plus 0.1 Å, and hollows of different stacking aren't told apart. Wavenumbers are with the slab held still, so by the reduced mass the stretch of a bond to one of its atoms is too low, by up to about half where that atom is much the lighter. The layer is held still too, so the stretch of a heavy atom's bond to one of its light atoms can be several times too low. The layer's copies are spectators, and whatever the equation names is added to them. Every structure has that same count, which stay whole on the slab but are arranged anew, and its energy is taken against the layer alone, as its own search arranged it, which needn't be the lowest way. What is added can squeeze the spectators into the rest of a small cell, which can cost more than on a wide face at this coverage. Only a metal atom that is added, bare or in a complex, may bond to spectators, and not if one of its ligands is their like. Any other bond to one counts as another species, and so as another step. Whether such a layer would form, or last at a process's temperature, isn't tested here. Each reactant and product is at its lowest found, in a cell of its own with the whole layer. But H2* was sought by landing the free molecule, so a lower form may lie behind a barrier. A path may pass through such a form, and the values still count from the given one.", "the_layer_alone_in_rev-vdW-DF2": {"copies_by_their_bonds": {"N to 1 Al and 1 Sc": 4, "N to 1 Sc": 1}}, "search": "The learned potential PET-MAD began 18 scans and 40 guesses with the bonds half made, tried tops in 176 further arrangements of the spectators, and refined the lowest. DFT tried 3 of its lowest paths, and a lower one may exist. Moves between sites, of the spectators too, are taken to be faster than the step.", "known_errors": ["Against 15 barriers of small molecules on Ru, Rh, Ir and NiAl, derived from measurements (three are those of functionals that match molecular beams, one of them RPBE), the mean absolute error was 0.41 eV (46% of the mean size) in rev-vdW-DF2, 0.50 (55%) in r²SCAN+rVV10, 0.35 (39%) in optB88-vdW and 0.16 (18%) in RPBE. On average rev-vdW-DF2 put the 7 from the gas 0.56 eV (77%) too low, the 5 splittings on the surface 0.29 eV (31%) too low and the 3 recombinations 0.28 eV (22%) too high. In rev-vdW-DF2, 29 differences between them of over 0.2 eV (0.87 on average) were 58% off, and 86% had the right sign. So rev-vdW-DF2 missed our pass mark (0.2 eV and 25%, with differences under 50% off and 85% right in sign). RPBE met it. Trends between faces are barely tested. No measured case had a halogen, a precursor or a large ligand, or was on Mo or a silicide.", "That check is of clean faces. Among spectators only two values were checked, water's binding among O on Ru and CO's barrier to burning among O on Rh (with 0.44 of a layer, against the measured 0.5), and the mean absolute error was 0.18 eV (20% of the mean size) in rev-vdW-DF2, 0.33 (37%) in r²SCAN+rVV10, 0.18 (21%) in optB88-vdW and 0.27 (30%) in RPBE. These are too few for a pass.", "A lower arrangement may exist. A fragment that is no step's reactant has seldom had such a start.", "Of 161 random states and tops on covered faces, a search twice as long from another seed found one lower by over 0.1 eV for 29 (18%), by 1.12 eV at most, and only a higher one for 25. It found one for 1 of the 2 that had none.", "In 14 random cases with no spin in the narrower cells, VASP's r²SCAN+rVV10 gave the saddles' heights over their two ends within 0.008 eV of this program's on average (1.0% of their mean size), and 0.04 eV at worst."], "outcome": "The top is a saddle that was converged on DFT's forces, with a negative curvature along its mode. DFT relaxations from its two sides gave the structures before and after it. Those could stop at 0.05 eV/Å, so either may be a shelf and no true minimum.", "top_above_the_reactants_eV": {"covered": {"rev-vdW-DF2": 0.53, "r²SCAN+rVV10": 0.49, "optB88-vdW": 0.58, "RPBE": 0.6, "range": "0.11 eV, 20% of their mean size (0.09 eV without RPBE)"}, "clean": {"rev-vdW-DF2": 0.46, "r²SCAN+rVV10": 0.43, "optB88-vdW": 0.5, "RPBE": 0.52}}, "top_above_the_free_molecule_eV": {"covered": {"rev-vdW-DF2": 0.21, "r²SCAN+rVV10": 0.15, "optB88-vdW": 0.25, "RPBE": 0.51, "range": "0.36 eV, 129% of their mean size (0.10 eV without RPBE)", "signs": "agree"}, "clean": {"rev-vdW-DF2": 0.19, "r²SCAN+rVV10": 0.13, "optB88-vdW": 0.23, "RPBE": 0.43}}, "top_above_the_products_eV": {"covered": {"rev-vdW-DF2": 0.81, "r²SCAN+rVV10": 0.89, "optB88-vdW": 0.85, "RPBE": 0.84, "range": "0.08 eV, 9% of their mean size (0.08 eV without RPBE)"}, "clean": {"rev-vdW-DF2": 1.05, "r²SCAN+rVV10": 1.14, "optB88-vdW": 1.1, "RPBE": 1.03}}, "reaction_energy_eV": {"covered": {"rev-vdW-DF2": -0.28, "r²SCAN+rVV10": -0.4, "optB88-vdW": -0.28, "RPBE": -0.25, "range": "0.15 eV, 50% of their mean size (0.12 eV without RPBE)", "signs": "agree"}, "clean": {"rev-vdW-DF2": -0.59, "r²SCAN+rVV10": -0.71, "optB88-vdW": -0.6, "RPBE": -0.52}}, "rise_of_the_top_from_the_clean_face_eV": {"rev-vdW-DF2": 0.02, "r²SCAN+rVV10": 0.02, "optB88-vdW": 0.02, "RPBE": 0.08, "range": "0.06 eV, of values near zero (0.00 eV without RPBE)", "signs": "too near zero to tell"}, "entrance": "PET-MAD pressed the molecule through the layer onto the slab and lifted it off in several ways, and DFT relaxed only the highest point of the lowest one or two, with the height of its centre held and springs that keep its bonds from stretching far, which can raise it. A point whose layer then moved by over 0.8 Å is passed over, so the easiest way in may be lower. It lay 5.4 Å from the slab, and at -0.05 eV against the free molecule in rev-vdW-DF2. So no clear barrier over the gas was seen, but the potential may hide one further in.", "rates": {"about": "By transition-state theory, at kT/h over the highest in free energy of the top and the two sides, with no tunnelling, diffusion or count of equivalent paths. Where two fragments meet, a constant is per site, and is to be multiplied by both coverages. The adsorbate's atoms vibrate harmonically on a rigid slab, with imaginary modes and those under 50 cm⁻¹ raised to that, which understates the entropy of what is loosely bound. They leave out the layer's own vibrations and the entropy of its arrangements.", "°C": [200, 300, 400], "forward": {"rev-vdW-DF2_zero_point_change_to_the_top_eV": -0.11, "rev-vdW-DF2_prefactor_over_the_top_at_300_°C_per_s": "3.0e+12", "log10_rate_constant_per_s": {"rev-vdW-DF2": [8.0, 8.7, 9.3], "r²SCAN+rVV10": [8.4, 9.1, 9.6], "optB88-vdW": [7.5, 8.4, 9.0], "RPBE": [7.3, 8.2, 8.8], "range": [1.1, 0.9, 0.8], "range_without_RPBE": [0.9, 0.7, 0.6]}}, "backward": {"rev-vdW-DF2_zero_point_change_to_the_top_eV": -0.05, "rev-vdW-DF2_prefactor_over_the_top_at_300_°C_per_s": "1.4e+13", "log10_rate_constant_per_s": {"rev-vdW-DF2": [5.1, 6.5, 7.6], "r²SCAN+rVV10": [4.1, 5.8, 6.9], "optB88-vdW": [4.6, 6.1, 7.2], "RPBE": [4.7, 6.2, 7.3], "range": [1.0, 0.7, 0.7], "range_without_RPBE": [1.0, 0.7, 0.7]}}, "from_the_gas": {"about": "Of an ideal gas that is trapped at every collision, and then either leaves or takes this step, on 15 sites a nm². It assumes a free way to where the path begins, which may be a ready hole in the layer, so the real chance may be orders of magnitude lower.", "collisions_per_site_and_s_at_10_Pa": [57000.0, 52000.0, 48000.0], "log10_chance_per_collision_if_the_way_in_is_free": {"rev-vdW-DF2": [-3.7, -3.3, -3.1], "r²SCAN+rVV10": [-3.1, -2.8, -2.7], "optB88-vdW": [-4.2, -3.7, -3.4], "RPBE": [-6.9, -6.0, -5.4], "range": [3.8, 3.2, 2.7], "range_without_RPBE": [1.1, 0.9, 0.7]}}}, "in_rev-vdW-DF2": {"apart": {"H2*": "H to 1 Sc (×2)", "H*": "H to 2 Al and 1 Sc"}, "along_the_path": {"before": {"eV_against_the_top_on_the_structures_mesh": -0.57, "parting_H1–H2_Å": 0.8, "bonded": "H to 1 Sc (×2)"}, "top": {"eV_against_the_top_on_the_structures_mesh": 0.0, "parting_H1–H2_Å": 1.1, "bonded": "H to 1 Sc (×2)"}, "after": {"eV_against_the_top_on_the_structures_mesh": -0.7, "parting_H1–H2_Å": 2.47, "bonded": "H to 2 Al and 1 Sc; H to 1 Al and 1 Sc"}}, "at_the_top": {"bonds_to_the_slab_Å": {"H1–Sc(s)": [1.95], "H2–Sc(s)": [1.99]}, "bader_charge_e": -0.77, "bader_charges_e": {"H1": -0.39, "H2": -0.38}, "work_function_eV": {"the_layer_alone": 3.33, "with_it": 3.31}, "wavenumbers_cm-1": "1034i 397 617 712 1158 1436", "to_the_nearest_spectators_Å": ["H1–H(l) 2.03", "H2–H(l) 2.65", "H1–H(l) 3.01"], "structure_Å": "H1 0.00 0.00 0.88; H2 -0.48 0.99 0.95; Sc(s) -1.41 -0.06 -0.46; H(l) 1.80 -0.14 1.79; H(l) 0.21 3.16 2.31; H(l) 0.53 -2.10 2.98"}}, "notes": ["H2* is bound differently on the clean face (H to 1 Sc (×2)), so the two faces' values are of unlike states."], "run_times": ["a search for a fragment's layers with the learned potential PET-MAD (172 atoms): 4,775 s on 16 vCPUs (AMD EPYC).", "anneals by molecular dynamics, and relaxations with a learned potential, and not DFT (109 atoms): 135 s on one shared H100.", "relaxations with a learned potential, and not DFT (109 atoms): 2 s on one shared H100.", "rev-vdW-DF2 relaxation of a slab in our DFT code, 4 runs (109 atoms): 115 to 171 s each on 16 vCPUs (AMD EPYC).", "rev-vdW-DF2 single point on a slab in our DFT code, with a search for lower electronic states, 3 runs (109 to 111 atoms): 21 to 265 s each on 16 vCPUs (AMD EPYC).", "a search for a fragment's poses with the learned potential PET-MAD (66 atoms): 168 s on 16 vCPUs (AMD EPYC).", "a search for a step's saddles with the learned potential PET-MAD, 2 runs (66 to 111 atoms): 985 to 1,938 s each on 16 vCPUs (AMD EPYC).", "a search for a fragment's poses among spectators with the learned potential PET-MAD (111 atoms): 947 s on 16 vCPUs (Intel Xeon).", "rev-vdW-DF2 search for a saddle and its ends in our DFT code, with the learned potential PET-MAD choosing the steps (111 atoms): 603 s on 16 vCPUs (AMD EPYC).", "r²SCAN+rVV10 single point on a slab in our DFT code, with a search for lower electronic states, 2 runs (109 to 111 atoms): 73 to 140 s each on 16 vCPUs (AMD EPYC).", "optB88-vdW single point on a slab in our DFT code, with a search for lower electronic states, 2 runs (109 to 111 atoms): 45 s each on 16 vCPUs (AMD EPYC, Intel Xeon).", "RPBE single point on a slab in our DFT code, with a search for lower electronic states, 2 runs (109 to 111 atoms): 31 to 32 s each on 16 vCPUs (AMD EPYC, Intel Xeon).", "rev-vdW-DF2 force constants of an adsorbate by finite differences in our DFT code (111 atoms): 221 s on 16 vCPUs (Intel Xeon)."]}